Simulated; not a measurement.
{"material": "amorphous SiO₂/largely crystalline HfO₂ with an oxide layer of 50% W and 50% Zr, at 10.9×10¹⁴ cations/cm²", "family": "thinner and thicker dipole layers between amorphous silica and largely crystalline hafnia", "design": {"dopant": "Zr", "codopant": "W", "share": 50, "cations": 12}, "added_cations_1e14_per_cm2": {"W": 5.44, "Zr": 5.44}, "method": "Learned potentials made this structure. NEP89 quenched the two films, and PET-MAD relaxed them, and then, with every mass set to 25 u, melted the middle of the stack at 5000 K, held it at 3200 K for 4.5 ps, cooled it to 1400 K in 9 ps and then to 100 K, and relaxed it. r²SCAN at 500 eV (PAW, Γ point, dipole correction) then relaxed it for up to 12 steps, towards 0.12 eV/Å. Atoms tagged 0 stayed where the potentials put them, and those tagged 2 moved as one body. The undoped stacks' and crystalline oxides' values were calculated beforehand in the DFT code, with the same PAW files. A threshold shift is the vacuum step of a blank, which is the same stack with a layer of HfO₂, less this stack's. The blank's layer has as many cations as this one. What HSE06 adds to the blank is taken from a blank with eight. No cell was tested for whether bonds still join the silica to the hafnia.", "check_against_measurements": "At this dose the method failed its check. With La, Al and Y, mean shifts from the blank were 0.37 V off, where predicting no shift gives 0.29, though the three came out in the measured order. From the stack with no layer, which wasn't the check's zero, they were 0.20 V off. The measured values were interpolated or scaled from other doses, and the other elements and quantities are unchecked at this one. No measured shift was compared for W. No measured shift was compared for Zr.", "limits": "There is no silicon channel, gate metal or fixed charge, and the layer was put at the interface by hand. The potentials have no explicit long-range electrostatics. PET-MAD's energies favour large dipoles more than r²SCAN's do, so it probably exaggerates differences between layers. The slab's free faces can set its gap. The melt's height is fixed by an assumed volume for each oxide, which the added thickness mostly repeats.", "note": "This is one small glass. Its step scatters from glass to glass by 0.6 to 1.2 V, depending on the layer, so only the mean of many is a prediction. A state's shares are as the DFT code divides it among the atoms, and another division would give other shares.", "zero_of_the_shifts": "The blank only adds HfO₂ to HfO₂, which should shift nothing, yet its vacuum step lies 0.41 ± 0.05 V from that of the stack with no layer, for an unknown cause. So the zero of these shifts is unsure by about that much, and those from the blank were mostly more negative than the measured ones. This layer's mean shift is negative from the blank and positive from the stack with no layer, so the calculation doesn't show which way it moves a threshold.", "threshold_shift_of_all_cells_V": {"mean": -0.16, "standard_error": 0.068, "cells": 128, "mean_from_the_stack_with_no_layer": 0.25}, "r2SCAN": {"vacuum_step_hafnia_less_silica_eV": -0.574, "slab_gap_eV": 2.641, "highest_filled_state_shares": {"O": 0.95, "Si": 0.0, "Hf": 0.05, "Zr": 0.0, "W": 0.0}, "lowest_empty_state_shares": {"O": 0.39, "Si": 0.01, "Hf": 0.02, "Zr": 0.09, "W": 0.5}, "threshold_shift_V": -0.712, "largest_force_left_eV_per_angstrom": 0.09, "dopants": {"W": {"effective_coordination_number": 4.12, "oxygen_bond_angstrom": 1.802, "share_of_its_oxygens_on_Si": 0.16, "share_of_its_oxygens_on_Hf": 0.28}, "Zr": {"effective_coordination_number": 5.19, "oxygen_bond_angstrom": 2.068, "share_of_its_oxygens_on_Si": 0.17, "share_of_its_oxygens_on_Hf": 0.47}}, "Si_O_Si_bridges": 43, "oxygens_on_one_Si": 10, "O_O_bonds": 0}, "structure_from_the_learned_potentials": {"cell_angstrom": [10.5, 10.5, 32.0], "elements": "O O Si Si Si Si O Si O O O Si O O O O O O O O Si Si Si Si O O O O O O O Si O O O O O O Si O Si O O O Si Si Si Si O O Si Si Si O O O Si O O O O O O Si Si Si O O O O O O Hf O O O Hf O Hf O O Hf Hf O Hf O O O O Hf O Hf Hf O O O O O O O O O O O O O O O O Hf O O Hf Hf O Hf O O O O Hf Hf Hf O Hf Hf Hf Hf O O O O O O Hf O O O O Hf Hf O O Hf Zr O O O O O O O W O O O O O Zr Zr O W O O O O O O Zr O O O W O W W O O O O O O Zr Zr W O", "tags": "010000111110011101010010010000100010011011011011111011111011000100110000112111222221222122211122112221212111111212222112121212211211222112112121111111111111111111111111111111111111111111", "positions_angstrom": [[1.488, 1.186, 7.074], [4.071, 1.593, 10.02], [5.208, 3.607, 6.418], [2.001, 6.512, 8.639], [0.108, 1.765, 7.768], [2.524, 10.424, 6.848], [0.977, 5.683, 13.286], [9.166, 2.046, 12.784], [4.386, 2.844, 12.373], [1.325, 6.106, 20.465], [8.39, 3.022, 11.704], [10.142, 4.735, 8.068], [2.964, 9.984, 8.367], [9.793, 9.696, 10.233], [4.044, 9.482, 10.401], [4.042, 0.093, 13.047], [0.076, 7.246, 5.274], [9.105, 8.855, 12.528], [6.92, 10.474, 6.286], [4.684, 8.766, 14.799], [5.449, 0.636, 6.62], [6.545, 5.991, 6.559], [4.725, 3.1, 19.513], [3.738, 6.014, 6.283], [5.057, 3.62, 8.034], [6.738, 3.799, 9.926], [7.717, 6.801, 5.803], [5.443, 2.107, 5.941], [2.614, 6.814, 5.45], [1.752, 9.341, 5.916], [2.49, 7.218, 10.025], [5.653, 4.68, 9.097], [9.348, 0.839, 7.259], [1.266, 7.563, 7.642], [7.251, 9.88, 10.895], [9.539, 5.99, 7.247], [3.376, 6.123, 7.868], [6.364, 9.269, 13.16], [10.362, 5.632, 12.084], [9.103, 8.836, 6.389], [4.675, 9.127, 13.155], [0.41, 2.035, 9.396], [10.342, 3.314, 7.288], [0.108, 1.813, 11.995], [8.16, 3.097, 10.088], [9.23, 7.217, 6.203], [3.883, 3.012, 10.826], [7.746, 9.78, 12.428], [4.41, 4.472, 10.209], [9.079, 4.166, 9.216], [0.725, 2.801, 10.842], [4.172, 0.146, 9.245], [2.895, 8.453, 11.022], [0.165, 4.319, 11.207], [10.324, 7.012, 11.189], [1.425, 9.022, 11.538], [10.316, 8.651, 11.395], [7.96, 9.428, 8.483], [2.282, 3.076, 10.972], [8.233, 1.48, 9.631], [6.523, 4.466, 5.992], [3.907, 4.44, 5.855], [3.986, 0.092, 6.1], [8.334, 10.332, 9.788], [1.427, 7.761, 6.026], [8.323, 10.082, 7.057], [6.295, 0.114, 19.397], [7.388, 4.006, 14.906], [5.176, 6.732, 6.092], [1.083, 5.178, 8.679], [6.45, 5.825, 8.21], [5.37, 0.556, 8.24], [7.767, 1.506, 19.443], [5.631, 0.148, 23.12], [7.566, 4.242, 24.904], [9.266, 2.809, 23.128], [4.035, 1.323, 22.349], [9.597, 7.729, 22.03], [7.567, 8.023, 26.282], [0.572, 6.776, 24.701], [4.067, 4.248, 24.913], [5.817, 5.358, 25.187], [4.065, 8.026, 26.288], [6.962, 8.529, 21.899], [5.817, 0.114, 25.195], [0.567, 4.247, 24.913], [9.316, 1.477, 26.675], [0.48, 4.172, 21.699], [2.316, 1.482, 26.683], [4.066, 2.778, 26.306], [5.817, 1.479, 26.673], [0.057, 9.551, 21.489], [7.526, 10.391, 22.396], [1.626, 8.231, 22.309], [2.317, 9.174, 26.719], [2.316, 3.926, 26.726], [7.787, 6.81, 20.223], [2.97, 8.251, 19.0], [9.313, 3.922, 26.724], [0.569, 9.501, 24.903], [4.059, 1.529, 24.72], [5.983, 5.376, 23.087], [2.315, 6.732, 26.666], [4.194, 1.679, 20.156], [7.565, 1.524, 24.718], [5.318, 2.936, 22.668], [6.158, 6.081, 13.436], [7.687, 4.662, 21.311], [2.613, 0.049, 23.153], [7.774, 6.622, 22.264], [5.152, 9.942, 17.188], [4.055, 6.777, 24.702], [7.416, 3.354, 22.749], [0.568, 8.024, 26.288], [5.819, 9.17, 26.714], [2.317, 0.12, 25.2], [7.567, 9.497, 24.896], [4.137, 6.884, 21.648], [0.343, 8.832, 19.667], [4.065, 9.501, 24.903], [4.255, 10.004, 19.208], [0.566, 2.777, 26.307], [4.096, 4.62, 22.465], [9.318, 6.727, 26.655], [0.638, 2.362, 22.746], [9.317, 5.358, 25.187], [2.316, 5.364, 25.192], [3.52, 8.578, 22.662], [8.607, 10.195, 20.512], [5.82, 3.924, 26.725], [0.437, 7.104, 16.933], [2.357, 5.488, 23.138], [5.815, 6.73, 26.653], [0.568, 1.529, 24.72], [7.566, 2.775, 26.303], [2.721, 2.873, 22.586], [9.294, 5.554, 23.144], [9.315, 9.167, 26.713], [9.263, 3.109, 19.689], [1.173, 7.306, 18.845], [9.318, 0.114, 25.196], [3.957, 9.82, 21.188], [7.565, 6.77, 24.699], [0.602, 6.337, 22.453], [3.957, 1.878, 14.013], [2.581, 0.389, 17.948], [2.354, 0.94, 15.108], [0.226, 9.933, 16.426], [5.412, 8.288, 19.347], [0.437, 2.204, 16.831], [8.179, 4.392, 17.398], [6.375, 3.054, 19.387], [7.61, 5.612, 14.192], [4.21, 4.373, 20.45], [8.216, 1.581, 17.49], [8.42, 8.383, 17.99], [5.613, 1.115, 15.021], [10.199, 4.827, 15.58], [7.38, 8.678, 19.658], [7.608, 4.969, 19.189], [2.488, 5.807, 15.6], [3.748, 4.684, 16.697], [4.194, 3.355, 17.982], [7.386, 1.717, 21.541], [5.188, 5.439, 16.247], [3.799, 8.027, 12.348], [0.01, 7.689, 14.602], [1.47, 3.599, 18.96], [8.898, 3.005, 16.242], [0.617, 0.981, 21.397], [8.042, 6.874, 15.416], [5.828, 5.704, 18.833], [0.192, 4.27, 19.869], [8.911, 5.559, 12.862], [1.421, 0.748, 16.624], [5.871, 9.941, 15.609], [7.608, 9.6, 15.663], [9.354, 10.333, 23.111], [3.536, 3.388, 15.373], [3.0, 5.78, 18.082], [8.207, 0.725, 12.934], [9.411, 2.495, 14.286], [9.29, 8.337, 16.268], [4.262, 6.591, 19.594], [0.777, 6.133, 15.131], [9.871, 5.651, 19.018]]}, "structure_after_r2SCAN": {"cell_angstrom": [10.5, 10.5, 32.0], "elements": "O O Si Si Si Si O Si O O O Si O O O O O O O O Si Si Si Si O O O O O O O Si O O O O O O Si O Si O O O Si Si Si Si O O Si Si Si O O O Si O O O O O O Si Si Si O O O O O O Hf O O O Hf O Hf O O Hf Hf O Hf O O O O Hf O Hf Hf O O O O O O O O O O O O O O O O Hf O O Hf Hf O Hf O O O O Hf Hf Hf O Hf Hf Hf Hf O O O O O O Hf O O O O Hf Hf O O Hf Zr O O O O O O O W O O O O O Zr Zr O W O O O O O O Zr O O O W O W W O O O O O O Zr Zr W O", "tags": "010000111110011101010010010000100010011011011011111011111011000100110000112111222221222122211122112221212111111212222112121212211211222112112121111111111111111111111111111111111111111111", "positions_angstrom": [[1.488, 1.186, 7.074], [4.069, 1.602, 9.989], [5.208, 3.607, 6.418], [2.001, 6.512, 8.639], [0.108, 1.765, 7.768], [2.524, 10.424, 6.848], [1.249, 5.782, 13.078], [9.267, 2.064, 12.725], [4.572, 2.897, 12.268], [1.906, 6.304, 20.237], [8.445, 3.045, 11.684], [10.142, 4.735, 8.068], [2.964, 9.984, 8.367], [9.847, 9.713, 10.183], [4.097, 9.467, 10.373], [4.23, 0.157, 12.959], [0.076, 7.246, 5.274], [9.204, 8.856, 12.483], [6.92, 10.474, 6.286], [4.835, 8.885, 14.806], [5.449, 0.636, 6.62], [6.545, 5.991, 6.559], [5.23, 3.299, 19.333], [3.738, 6.014, 6.283], [5.057, 3.62, 8.034], [6.733, 3.785, 9.923], [7.717, 6.801, 5.803], [5.443, 2.107, 5.941], [2.614, 6.814, 5.45], [1.752, 9.341, 5.916], [2.538, 7.216, 10.017], [5.653, 4.68, 9.097], [9.348, 0.839, 7.259], [1.266, 7.563, 7.642], [7.314, 9.88, 10.894], [9.539, 5.99, 7.247], [3.376, 6.123, 7.868], [6.493, 9.296, 13.184], [10.541, 5.681, 11.991], [9.103, 8.836, 6.389], [4.77, 9.17, 13.162], [0.464, 2.053, 9.366], [10.342, 3.314, 7.288], [0.168, 1.796, 11.906], [8.171, 3.108, 10.083], [9.23, 7.217, 6.203], [3.933, 3.036, 10.785], [7.86, 9.793, 12.409], [4.402, 4.524, 10.173], [9.074, 4.176, 9.204], [0.793, 2.814, 10.802], [4.172, 0.146, 9.245], [2.961, 8.449, 11.022], [0.231, 4.331, 11.133], [10.409, 7.039, 11.059], [1.496, 9.044, 11.508], [10.396, 8.665, 11.336], [7.96, 9.428, 8.483], [2.343, 3.082, 10.994], [8.261, 1.489, 9.617], [6.523, 4.466, 5.992], [3.907, 4.44, 5.855], [3.986, 0.092, 6.1], [8.373, 10.341, 9.774], [1.427, 7.761, 6.026], [8.323, 10.082, 7.057], [6.78, 0.286, 19.263], [7.662, 4.094, 14.826], [5.176, 6.732, 6.092], [1.083, 5.178, 8.679], [6.45, 5.825, 8.21], [5.37, 0.556, 8.24], [8.246, 1.664, 19.288], [6.228, 0.351, 22.915], [8.173, 4.454, 24.695], [9.886, 2.98, 22.916], [4.635, 1.52, 22.154], [10.176, 7.896, 21.774], [8.174, 8.235, 26.074], [1.178, 6.989, 24.492], [4.673, 4.46, 24.704], [6.424, 5.571, 24.978], [4.671, 8.238, 26.08], [7.544, 8.707, 21.726], [6.424, 0.327, 24.986], [1.173, 4.459, 24.704], [9.923, 1.689, 26.467], [1.08, 4.319, 21.444], [2.922, 1.694, 26.474], [4.673, 2.99, 26.098], [6.423, 1.691, 26.464], [0.631, 9.715, 21.253], [8.123, 10.568, 22.211], [2.196, 8.436, 22.084], [2.923, 9.386, 26.511], [2.923, 4.139, 26.517], [8.248, 6.984, 20.031], [3.457, 8.424, 18.798], [9.92, 4.135, 26.516], [1.176, 9.713, 24.694], [4.666, 1.741, 24.511], [6.59, 5.588, 22.872], [2.922, 6.944, 26.458], [4.697, 1.888, 19.974], [8.172, 1.737, 24.509], [5.916, 3.139, 22.446], [6.394, 6.184, 13.318], [8.319, 4.818, 21.102], [3.2, 0.255, 22.953], [8.356, 6.803, 22.064], [5.627, 10.083, 17.053], [4.661, 6.989, 24.494], [8.038, 3.541, 22.56], [1.175, 8.236, 26.079], [6.425, 9.382, 26.506], [2.923, 0.332, 24.992], [8.173, 9.709, 24.688], [4.686, 7.08, 21.451], [0.858, 9.0, 19.422], [4.672, 9.714, 24.694], [4.722, 10.165, 19.04], [1.173, 2.99, 26.099], [4.679, 4.811, 22.282], [9.924, 6.939, 26.446], [1.246, 2.515, 22.514], [9.923, 5.57, 24.978], [2.923, 5.576, 24.983], [4.088, 8.764, 22.483], [9.135, 10.368, 20.301], [6.426, 4.136, 26.517], [0.845, 7.208, 16.706], [2.937, 5.688, 22.927], [6.421, 6.942, 26.445], [1.175, 1.741, 24.512], [8.173, 2.988, 26.095], [3.314, 3.068, 22.402], [9.896, 5.737, 22.931], [9.922, 9.38, 26.504], [9.825, 3.214, 19.442], [1.649, 7.451, 18.612], [9.925, 0.326, 24.987], [4.53, 10.001, 21.015], [8.172, 6.983, 24.49], [1.194, 6.518, 22.214], [4.233, 1.96, 13.937], [2.986, 0.56, 17.8], [2.631, 1.065, 14.971], [0.601, 10.043, 16.326], [5.891, 8.464, 19.177], [0.775, 2.329, 16.728], [8.622, 4.601, 17.234], [6.878, 3.25, 19.239], [7.825, 5.716, 14.128], [4.72, 4.574, 20.262], [8.585, 1.725, 17.32], [8.87, 8.507, 17.802], [5.936, 1.197, 14.858], [10.585, 4.913, 15.395], [7.856, 8.86, 19.487], [8.056, 5.17, 19.015], [2.856, 5.88, 15.368], [4.165, 4.839, 16.522], [4.709, 3.561, 17.804], [7.978, 1.903, 21.37], [5.581, 5.592, 15.987], [3.873, 8.074, 12.363], [0.337, 7.787, 14.399], [2.004, 3.792, 18.688], [9.256, 3.148, 16.119], [1.217, 1.144, 21.151], [8.341, 6.995, 15.297], [6.288, 5.9, 18.611], [0.712, 4.399, 19.633], [9.129, 5.616, 12.816], [1.766, 0.882, 16.526], [6.213, 10.022, 15.424], [7.962, 9.705, 15.438], [9.964, 10.512, 22.891], [3.88, 3.485, 15.266], [3.439, 5.99, 17.839], [8.319, 0.744, 12.887], [9.62, 2.523, 14.193], [9.653, 8.474, 16.053], [4.726, 6.781, 19.406], [1.136, 6.238, 14.956], [10.389, 5.826, 18.864]]}, "run_times": ["melt and quench of 2 cells with the learned potential PET-MAD, 64 runs (186 atoms): 4,592 to 6,851 s each on 4 vCPUs (AMD EPYC).", "r²SCAN relaxation, 128 runs (186 atoms): 148 to 1,033 s each on 16 vCPUs (AMD EPYC, Intel Xeon).", "HSE06 single point, 4 runs (186 atoms): 611 to 1,264 s each on 16 vCPUs (AMD EPYC, Intel Xeon)."]}